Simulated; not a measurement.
{"formula": "PdCuGa5", "space_group": "C2/c", "property": "optical response and colour of a metal", "method": {"name": "r²SCAN", "program": "dft", "known_error": "In our tests on 21 metals, its reflectance near 633 nm missed the measured one by 4 percentage points in the median, but by 19 to 28 in copper, TiN and AuAl₂, and in an earlier test by 38 in VN."}, "notes": ["The spectrum is that of independent particles, without local fields or spin–orbit coupling. The free electrons' damping isn't calculated, but taken as 0.1 eV. The transitions between bands are smeared by 0.1 eV, and their lifetimes, which would smooth peaks and dips, are left out.", "A reflectance is a flat surface's at normal incidence, and the colour is that of its mirror reflection in daylight. They and ε are means over polarisations. The film is free-standing and has that mean ε, and the sunlight is AM1.5G. The sphere is far smaller than the wavelength, and a value for a range is a mean over photon energy.", "The lowest plasmon is taken as the first energy at which ε₁ rises through zero with an ε₂ under 2, or under 5 if that zero is sharp. The strongest peak of energy loss can lie far higher. Over 8 eV ε₁ often grazes zero, so the plasmon can be many eV wide, and another zero could have counted. Its energy hasn't been tested against measurement."], "structure": {"cell": {"a": 6.795, "b": 6.847, "c": 9.93, "beta": 91.25}, "sites": [["Pd", "4a", 0, 0, 0], ["Cu", "4e", 0, 0.4838, 0.25], ["Ga", "4e", 0, 0.1152, 0.25], ["Ga", "8f", 0.1356, 0.3804, 0.0348], ["Ga", "8f", 0.178, 0.2321, 0.653]], "relaxed_in": "r²SCAN", "starting_structure": "a calculated one from the Alexandria database"}, "values": {"unscreened_plasma_energy_of_free_electrons_eV": 4.35, "least_unscreened_plasma_energy_over_polarisations_eV": 4.19, "polarisation_of_plasmon_and_onset": "none, as they are those of the mean ε", "lowest_plasmon_eV": 13.91, "interband_onset_eV": null, "reflectance_percent": {"450 nm": 72, "550 nm": 70, "633 nm": 73, "650 nm": 73}, "permittivity_at_633_nm": {"ε1": -18, "ε2": 34}, "interband_ε2": {"0.5 eV": 131, "0.75 eV": 83, "1 eV": 64, "1.25 eV": 61, "1.5 eV": 52, "2 eV": 33, "3 eV": 15, "5 eV": 6.0}, "plasmonic_quality_−ε1/ε2_at_633_nm": 0.53, "colour_CIELAB": {"L*": 88, "a*": 1, "b*": 0, "C*": 1}, "sunlight_absorbed_by_an_opaque_piece_percent": 27, "daylight_through_a_10_nm_film_percent": 12, "width_of_hyperbolic_range_eV": 0.0, "absorption_of_a_small_sphere_in_water_um2_per_um3": {"400 to 700 nm": 8.7, "700 to 1350 nm": 2.5}, "mean_interband_ε2_from_800_to_2500_nm": 73}, "ground_state": {"method": "r²SCAN", "program": "dft", "energy_above_hull_meV_per_atom": 122, "magnetic_order": "none"}, "notes_on_the_results": {"notes": ["The free electrons' plasma energy is 4.35 eV (4.5 along b, 4.3 at 24° from c and 4.2 at 23° from a). With the transitions between bands, the lowest plasmon lies at 13.91 eV, where the mean ε₁ rises through zero and ε₂, with the free electrons' part, is 0.55.", "The mean ε₂ of the transitions between bands is already over 1 at 0.3 eV, the lowest energy that is looked at, so no onset is given. A clear window, in which it stays under 1 just above the plasmon, is looked for only where the plasmon lies under 5 eV.", "At 633 nm, depending on the polarisation, the reflectance runs from 70 to 75%, a contrast of 5 points.", "The absorption of a small sphere of it in water has no strong, clear peak between 0.5 and 5 eV, but rises to 79 μm² per μm³ by 5 eV. The sphere's plasmon needs ε₁ near −3.5 and a small ε₂.", "From 0.93 eV to 1.29 eV, ε₁ is negative for one polarisation and positive for another. But to count as hyperbolic it has to be larger in size than ε₂ in both, and no such range is 0.05 eV wide. Within that stretch it comes nearest at 1.12 eV, where ε is −22 + 70i at 35° from c and 7.2 + 60i at 34° from a."]}, "run_times": {"this_property": ["r²SCAN single point with independent-particle optics (14 atoms, 300 k-points, 75-point k-mesh for the optics, 183 bands, k·p interpolation between the k-points): 66 s on 16 vCPUs (Intel Xeon)."]}}